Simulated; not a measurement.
{"formula": "BiCoF5", "space_group": "C2/c", "property": "Bader charges", "method": {"name": "r²SCAN+U (U = 2.3 eV on Co), with Bader's analysis of the density", "program": "our DFT code", "known_error": "In our tests on over 100 crystals, our DFT code's and VASP's mean charges of an element differed by 0.01 e in the median, and by about 0.3 e at most, in perchlorates, where our DFT code's match a calculation with all the electrons."}, "notes": ["A Bader charge is not an oxidation state: in a salt it's usually smaller, and in an alloy it also counts how the atoms share the space.", "Our own script averages the atoms' charges, and gives any maximum of the density on a bond between two like atoms of a non-metal or metalloid to those atoms.", "The values leave out spin–orbit coupling.", "The remaining notes are on the crystal's structure and ground state.", "In our tests on five chlorides and bromides, the gap in r²SCAN with a U was up to 1.5 eV too narrow. We have tested no fluoride, whose gap may be several eV too narrow.", "With spin–orbit coupling a gap in r²SCAN+U is usually too narrow, so it needn't be nearer the real one than the gap without.", "r²SCAN+U can choose the wrong magnetic order, or give one to a crystal that really has none."], "values": {"mean_charges_e": {"Bi": 2.3, "Co": 1.57, "F": -0.77}, "mean_basin_volumes_Å3": {"Bi": 17.1, "Co": 9.5, "F": 16.1}}, "structure": {"cell": {"a": 9.206, "b": 6.757, "c": 7.74, "beta": 114.67}, "sites": [["Bi", "4e", 0, 0.4462, 0.25], ["Co", "4a", 0, 0, 0], ["F", "4e", 0, 0.0985, 0.25], ["F", "8f", 0.0083, 0.307, 0.9645], ["F", "8f", 0.2361, 0.0186, 0.6228]], "relaxed_in": "r²SCAN+U (U = 2.3 eV on Co)", "starting_structure": "a calculated one from the Alexandria database"}, "ground_state": {"method": "r²SCAN+U", "program": "our DFT code", "energy_above_hull_meV_per_atom": 65, "magnetic_order": "antiferromagnetic"}, "run_times": {"this_property": ["Our DFT code, r²SCAN+U single point with Bader charges (14 atoms, 192 k-points, spin-polarised): 36 s on 16 vCPUs (AMD EPYC)."]}}